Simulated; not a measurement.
{"formula": "BiTiSbO6", "space_group": "P312", "property": "phonon spectrum", "method": {"name": "harmonic phonons by finite displacements in r²SCAN", "program": "The DFT code for the forces and phonopy 4.13 for the interpolation, with our own scripts for the force constants and sums", "known_error": "In our tests of r²SCAN on insulators without moments, the highest optical frequency at Γ, without any longitudinal shift, was typically 1.3% from the measured one (91 crystals) and the entropy at 298 K 1.2% (62), with nine in ten within about 6 and 4%, but one soft polar mode was 30% too low."}, "notes": ["The force constants are from frozen waves at 4 distinct wavevectors, on a superlattice that is at least 9 Å across.", "The LO–TO splitting is from Born charges and ε∞ found by perturbation theory with r²SCAN.", "The optical frequencies at Γ are without the shift of the longitudinal modes.", "On a superlattice under 10 Å across the displacements may be off by 5% or more, since it has few of the long waves on which they rest.", "The sums over the modes are given whether or not the crystal survives to each temperature, and leave out anharmonicity and thermal expansion.", "An instability between the calculated wavevectors could be missed, as could a weak one to a uniform strain.", "The Debye temperature is that of a Debye spectrum with the same mean frequency, and can lie far from the usual one, which rests on the sound waves.", "The dispersion's lines are in the reciprocal axes of the conventional cell, and run from Γ up to the wave that doubles the primitive cell. A point with * is interpolated, which is least sure for the lowest branches, and can make a real mode imaginary. At ζ = 0 the longitudinal modes have their shift for that direction. On a superlattice under 10 Å across, a low mode with * can be off by half or more, as one was in our test of HfVGe.", "The vibrations are calculated without spin–orbit coupling, which can shift them with such heavy atoms.", "The remaining notes are on the crystal's structure and ground state.", "With spin–orbit coupling a gap in r²SCAN is usually too narrow, so it needn't be nearer the real one than the gap without."], "structure": {"cell": {"a": 5.231, "c": 4.961}, "sites": [["Bi", "1a", 0, 0, 0], ["Ti", "1d", "1/3", "2/3", 0.5], ["Sb", "1f", "2/3", "1/3", 0.5], ["O", "6l", 0.0022, 0.3715, 0.2825]], "relaxed_in": "r²SCAN", "starting_structure": "a calculated one, made by putting other elements into a structure from the Materials Project or the Crystallography Open Database and relaxing it with the learned potential PET-OMat"}, "values": {"has_imaginary_modes": false, "highest_frequency_cm-1": 706, "optical_frequencies_at_gamma_cm-1": [25, 93, 93, 140, 201, 231, 231, 291, 291, 343, 346, 346, 371, 371, 436, 459, 459, 506, 506, 554, 638, 638, 654, 666], "highest_longitudinal_frequency_at_gamma_cm-1": 706, "frequencies_at_zone_boundary_cm-1": {"L": [40, 62, 72, 83, 110, 148, 176, 205, 219, 244, 262, 271, 300, 356, 374, 411, 426, 455, 490, 495, 516, 561, 576, 603, 658, 669, 671], "M": [56, 62, 80, 82, 121, 141, 182, 202, 243, 250, 283, 286, 306, 324, 363, 416, 441, 467, 468, 524, 529, 566, 577, 599, 658, 675, 691], "A": [70, 70, 103, 103, 127, 143, 151, 192, 192, 283, 304, 304, 311, 349, 349, 435, 435, 467, 467, 529, 529, 543, 598, 598, 646, 658, 692]}, "dispersion_cm-1": {"(ζ, 0, 0)": {"ζ = 0": [0, 0, 0, 25, 93, 129, 140, 201, 231, 232, 291, 313, 343, 346, 358, 371, 433, 436, 459, 489, 506, 554, 627, 638, 654, 666, 706], "ζ = 1/4*": [36, 51, 72, 89, 106, 136, 146, 189, 235, 248, 288, 311, 327, 338, 350, 396, 436, 456, 460, 492, 513, 557, 614, 623, 658, 668, 699], "ζ = 1/2": [56, 62, 80, 82, 121, 141, 182, 202, 243, 250, 283, 286, 306, 324, 363, 416, 441, 467, 468, 524, 529, 566, 577, 599, 658, 675, 691]}, "(ζ, ζ, 0)": {"ζ = 0": [0, 0, 0, 25, 93, 129, 140, 201, 231, 232, 291, 313, 343, 346, 358, 371, 433, 436, 459, 489, 506, 554, 627, 638, 654, 666, 706], "ζ = 1/3*": [64, 71, 80, 108, 124, 130, 186, 209, 239, 248, 278, 289, 312, 338, 373, 415, 427, 462, 483, 534, 537, 539, 568, 609, 665, 671, 683], "ζ = 1/2": [56, 62, 80, 82, 121, 141, 182, 202, 243, 250, 283, 286, 306, 324, 363, 416, 441, 467, 468, 524, 529, 566, 577, 599, 658, 675, 691]}, "(0, 0, ζ)": {"ζ = 0": [0, 0, 0, 93, 93, 129, 149, 231, 231, 256, 291, 291, 343, 346, 346, 371, 371, 459, 459, 506, 506, 534, 638, 638, 654, 666, 685], "ζ = 1/4*": [48, 51, 80, 100, 101, 135, 159, 210, 213, 263, 298, 299, 332, 347, 351, 400, 407, 455, 476, 496, 519, 538, 621, 626, 650, 662, 689], "ζ = 1/2": [70, 70, 103, 103, 127, 143, 151, 192, 192, 283, 304, 304, 311, 349, 349, 435, 435, 467, 467, 529, 529, 543, 598, 598, 646, 658, 692]}}, "density_of_states": {"bin_width_cm-1": 40, "percent_of_modes": [0, 9, 8, 6, 5, 5, 6, 8, 6, 3, 6, 7, 6, 5, 4, 4, 8, 3]}, "mean_frequency_cm-1": 353, "mean_frequency_by_element_cm-1": {"Bi": 83, "Ti": 303, "Sb": 229, "O": 428}, "debye_temperature_of_the_mean_frequency_K": 678, "widest_gap_cm-1": 0, "zero_point_energy_meV_per_atom": 65.7, "vibrational_free_energy_meV_per_atom": {"50 K": 65, "100 K": 63, "200 K": 53, "298 K": 35, "600 K": -55, "1000 K": -230}, "vibrational_entropy_J_per_K_mol_atoms": {"50 K": 2.0, "100 K": 6.0, "200 K": 13.8, "298 K": 20.7, "600 K": 35.7, "1000 K": 47.8}, "isochoric_heat_capacity_J_per_K_mol_atoms": {"50 K": 3.7, "100 K": 8.0, "200 K": 15.1, "298 K": 19.1, "600 K": 23.1, "1000 K": 24.3}, "isochoric_specific_heat_at_298_K_J_per_g_K": 0.361, "mean_on_site_force_constant_N_per_m": {"Bi": 128, "Ti": 321, "Sb": 577, "O": 200}, "rms_displacement_along_one_axis_at_298_K_Å": {"Bi": 0.089, "Ti": 0.077, "Sb": 0.064, "O": 0.085}, "rms_displacement_along_one_axis_at_0_K_Å": {"Bi": 0.034, "Ti": 0.041, "Sb": 0.031, "O": 0.057}, "rms_displacement_by_axis_at_298_K_Å": {"Bi": {"c": 0.085, "perpendicular to c": 0.092}, "Ti": {"c": 0.096, "perpendicular to c": 0.066}, "Sb": {"c": 0.073, "perpendicular to c": 0.06}, "O": {"c": 0.089, "perpendicular to c": 0.083}}}, "ground_state": {"method": "r²SCAN", "program": "dft", "energy_above_hull_meV_per_atom": 27, "magnetic_order": "none"}, "notes_on_the_results": {"notes": ["The zone's boundary is listed only where a wave doubles the cell. The softest mode there has 84% of its kinetic energy on Bi, and moves the atoms mostly perpendicular to c. Bi moves furthest.", "The spectrum has no gap wider than 6 cm⁻¹.", "The remaining notes are on the crystal's structure and ground state.", "Without spin–orbit coupling, a wide gap in r²SCAN of an oxide of Bi is typically within about 10% of the measured edge of absorption."]}, "run_times": {"this_property": ["r²SCAN single point, 13 runs (9 atoms, 288 k-points): 15 to 30 s each on 4 vCPUs (AMD EPYC), summing to 5.5 min.", "r²SCAN single point, 34 runs (18 atoms, 144 k-points): 10 to 21 s each on 16 vCPUs (AMD EPYC), summing to 8.1 min.", "r²SCAN DFPT permittivity and Born charges with their ground state (9 atoms, 150 k-points, further k-points of its own for the field's response): 10 s on 16 vCPUs (AMD EPYC).", "phonopy, phonon spectrum and thermal properties from given force constants (9 atoms): 3 s on 4 vCPUs (AMD EPYC).", "phonopy, phonon density of states from given force constants (9 atoms): 2 s on 4 vCPUs (AMD EPYC).", "phonopy, phonon dispersion from given force constants (9 atoms): 2 s on 4 vCPUs (AMD EPYC).", "Together these used 2.6 vCPU-hours."]}}